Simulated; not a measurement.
{"title": "The residual resistivity of NiAl (CsCl type) with Ta on sites of Al, 2.8 for each 100 of all its sites, which is 6% of its Al sites", "composition, at.%": {"Ni": 50.0, "Al": 47.2, "Ta": 2.8}, "the perfect crystal": "NiAl (CsCl type), Pm-3m (221)", "series": ["The residual resistivity of NiAl (CsCl type) with Ta on sites of Al", "The residual resistivity of NiAl (CsCl type) with defects, about 3 for each 100 of all the crystal's sites", "The residual resistivity of aluminides with Ta on sites of Al, about 3 for each 100 of all the crystal's sites"], "method": "The Kubo–Greenwood formula, summed by our own script on the levels and velocities of plane-wave PAW DFT in VASP 6.6.1, in PBEsol, r²SCAN and LDA, all on structures that PBEsol relaxed at 400 eV on 2×2×2 k-points. Each method has one self-consistent run on each cell, on 8 other inequivalent k-points, at 400 eV, with a Gaussian smearing of 0.1 eV and the PBE PAW datasets Al, Ni and Ta. The moments are collinear and began parallel, but were free to turn over, and no other magnetic order was tried. Each spin's resistivity is fitted alone, and the two are combined in parallel, as if no spin flipped. PBEsol comes first, since r²SCAN tends to overestimate metals' moments. Since weak moments are easily lost, each run's charge first settled without spin, and moments of 0.4 μB on each Ni then had 20 steps of plain mixing, before Pulay's. The atoms' relaxation lacked that care, and may have had smaller moments or none. The perfect crystal was run without spin. A periodic cell conducts perfectly by itself, so each one's conductivity, as a mean over directions, was summed with an added scattering rate η of 0.1 to 0.5 eV (a Lorentzian's half width), and fitted to 1/(ρ + aη) + cη. The result is the cells' mean ρ, and the extrapolation is our own. The atoms are at rest, so it leaves out phonons, as well as grain boundaries, surfaces, spin–orbit coupling and localisation beyond the cell.", "structures found by": "Three supercells of different shapes each had 106 Ni and 106 Al sites. In each, 6 random Al atoms were replaced by Ta. Each cell was shaken and relaxed on the learned potential PET-MAD, and PBEsol then relaxed its atoms and its cell. The disorder is frozen in, and wasn't annealed. We didn't calculate whether the crystal would hold so much, or would hold it in this form, so a real film may instead have other defects, clusters or a second phase.", "our tests": "We compared about 680 of our results with about 3 defects for each 100 sites, in PBEsol, with the dilute limit by another method and program, which they needn't match exactly. In hosts with ample carriers, about 530 defects with no spin gave a median of 0.99 times that limit, with four fifths between 0.78 and 1.22 times, and all between 0.3 and 2.5. Another 70 weak scatterers, whose limit is under 5 µΩ·cm, gave 0.8 to 2.3 times, and 34 that were run with spin 0.2 to 1.9. In semimetals and other hosts with few carriers, 46 gave 0.1 to 3.3 times. That leaves out the cases that we call unresolved and ten whose guests lay in another place, and no larger amount was compared. The functionals share these errors, so their spread is no bound on them.", "lab check": "This method narrowly passed its lab check on crystals. r²SCAN (or PBEsol, for three with moments) was off by a factor of 1.32 on average, where our limit for passing is 1.35, against the measured residual resistivities of 21 crystals with 2 to 26% of vacancies or solutes. It gave 0.6 to 1.3 times the measured value, but 3.5 times for one nitride whose perfect crystal is unstable. It put in the right order all ten pairs that differ only in amount, and whose measured values differ by over 20%. None had interstitials or exchanged atoms, and none was of NiAl, TiN, Ru, Mo, Rh or Ir.", "results": {"PBEsol": {"the residual resistivity, in µΩ·cm": 30.7, "the same from each cell alone, µΩ·cm": [31.5, 29.1, 31.6], "the same from η of 0.2 to 0.6 eV, µΩ·cm": 33.8, "the same for each spin alone, along the starting moments and against them, as a mean over the cells with spin, µΩ·cm": [61, 61], "the same for the perfect crystal, which should give zero, µΩ·cm": 0.3, "states at the Fermi level, per eV and atom": 0.4, "the perfect crystal's states there": 0.39, "mean and largest size of an atom's moment, μB": [0.0, 0.0], "each cell's net moment and the sum of its atoms' moments' sizes, μB": [[0.0, 0.0], [0.0, 0.0], [0.0, 0.0]]}, "r²SCAN": {"the residual resistivity, in µΩ·cm": 29.6, "the same from each cell alone, µΩ·cm": [30.3, 28.1, 30.3], "the same from η of 0.2 to 0.6 eV, µΩ·cm": 32.8, "the same for each spin alone, along the starting moments and against them, as a mean over the cells with spin, µΩ·cm": [59, 59], "the same for the perfect crystal, which should give zero, µΩ·cm": 0.3, "states at the Fermi level, per eV and atom": 0.38, "the perfect crystal's states there": 0.38, "mean and largest size of an atom's moment, μB": [0.0, 0.0], "each cell's net moment and the sum of its atoms' moments' sizes, μB": [[0.0, 0.0], [0.0, 0.0], [0.0, 0.0]]}, "LDA": {"the residual resistivity, in µΩ·cm": 31.4, "the same from each cell alone, µΩ·cm": [32.4, 29.5, 32.4], "the same from η of 0.2 to 0.6 eV, µΩ·cm": 34.5, "the same for each spin alone, along the starting moments and against them, as a mean over the cells with spin, µΩ·cm": [63, 63], "the same for the perfect crystal, which should give zero, µΩ·cm": 0.3, "states at the Fermi level, per eV and atom": 0.39, "the perfect crystal's states there": 0.39, "mean and largest size of an atom's moment, μB": [0.0, 0.0], "each cell's net moment and the sum of its atoms' moments' sizes, μB": [[0.0, 0.0], [0.0, 0.0], [0.0, 0.0]]}}, "the methods' range, as % of their mean": 6, "the resistivity over the number of defects for each 100 of all the sites, µΩ·cm": {"PBEsol": 11, "r²SCAN": 10, "LDA": 11}, "each element's rough share of the states at the Fermi level within the atoms' spheres, in PBEsol, %": {"Ni": 85, "Al": 8, "Ta": 8}, "the relaxed cells, in PBEsol": {"density, g/cm³": 6.6, "the perfect crystal's density, g/cm³": 6.1, "swelling over the perfect crystal with as many sites, % by volume (unsure by 0.5 points or more)": 1.8, "the largest principal strain of any cell against the perfect crystal, at equal volumes, % (unsure by up to 2 points)": 0.4, "rms move of the atoms from their sites, Å": 0.03, "shortest and typical distance from an atom of the first element to the nearest of the second, Å": {"Ta–Ta": [2.94, 4.52], "Ta–Al": [2.84, 2.88], "Ta–Ni": [2.48, 2.49], "Al–Al": [2.78, 2.85], "Al–Ni": [2.46, 2.47], "Ni–Ni": [2.81, 2.84]}}, "the first cell": {"vectors, Å": [[0.001, -11.523, 5.743], [2.874, -5.753, -11.469], [14.374, 2.877, 2.868]], "atoms, Å": [["Al", 4.28, -10.12, -7.2], ["Al", 4.3, -15.81, -4.3], ["Al", 4.3, -12.94, -4.3], ["Al", 4.3, -12.96, -1.41], ["Al", 4.26, -10.09, -4.29], ["Al", 4.29, -10.1, -1.39], ["Al", 4.3, -10.09, 1.46], ["Al", 4.28, -10.06, 4.31], ["Al", 4.27, -7.22, -4.27], ["Al", 4.29, -7.21, -1.4], ["Al", 4.3, -7.2, 1.43], ["Al", 4.31, -7.19, 4.29], ["Al", 4.3, -4.27, -7.17], ["Al", 4.33, -4.31, -4.28], ["Al", 4.3, -4.32, -1.41], ["Al", 4.31, -4.33, 1.42], ["Al", 7.19, -10.09, -7.22], ["Al", 4.29, -12.97, 1.46], ["Al", 4.3, -1.43, -1.41], ["Al", 4.3, -1.45, 1.43], ["Al", 7.19, -15.8, -4.31], ["Al", 7.18, -12.97, -4.3], ["Al", 7.19, -12.94, -1.41], ["Al", 7.19, -10.08, -1.37], ["Al", 7.19, -10.09, 1.42], ["Al", 7.21, -7.21, -7.21], ["Al", 7.19, -7.21, -1.38], ["Al", 7.2, -7.21, 1.43], ["Al", 7.21, -7.17, 4.28], ["Al", 10.08, -12.94, -4.3], ["Al", 7.17, -4.3, -7.17], ["Al", 7.19, -4.29, -4.28], ["Al", 7.2, -4.33, -1.43], ["Al", 7.2, -4.33, 1.42], ["Al", 7.21, -4.33, 4.27], ["Al", 7.19, -12.96, 1.47], ["Al", 7.2, -1.47, -1.42], ["Al", 7.2, -1.44, 1.42], ["Al", 10.08, -7.22, -7.19], ["Al", 7.2, -10.07, 7.16], ["Al", 10.09, -12.93, -1.41], ["Al", 10.11, -10.08, -4.3], ["Al", 10.09, -10.08, -1.41], ["Al", 10.08, -10.08, 1.45], ["Al", 10.11, -10.08, 4.31], ["Al", 10.1, -7.21, -4.3], ["Al", 10.09, -7.2, -1.42], ["Al", 10.09, -7.2, 1.43], ["Al", 10.08, -7.2, 4.3], ["Al", 12.96, -12.93, -4.3], ["Al", 10.07, -4.33, -4.27], ["Al", 10.08, -4.33, -1.43], ["Al", 10.08, -4.34, 1.42], ["Al", 10.07, -4.33, 4.29], ["Al", 10.09, -1.45, -4.29], ["Al", 10.08, -1.45, -1.43], ["Al", 10.09, -1.46, 1.42], ["Al", 12.95, -7.21, -7.18], ["Al", 10.07, 1.45, 1.43], ["Al", 12.95, -12.95, -1.42], ["Al", 12.95, -10.07, -4.3], ["Al", 12.94, -10.08, -1.42], ["Al", 12.94, -10.07, 1.45], ["Al", 12.94, -10.07, 4.32], ["Al", 12.95, -7.21, -4.3], ["Al", 12.95, -7.2, -1.43], ["Al", 12.94, -7.2, 1.44], ["Al", 12.93, -7.2, 4.31], ["Al", 12.93, -7.19, 7.18], ["Al", 12.98, -4.31, -7.17], ["Al", 12.94, -4.33, -4.3], ["Al", 12.94, -4.33, -1.43], ["Al", 12.94, -4.34, 1.44], ["Al", 12.92, -4.34, 4.3], ["Al", 15.8, -10.08, -4.31], ["Al", 12.96, -1.43, -4.29], ["Al", 12.91, -1.44, -1.42], ["Al", 12.94, -1.45, 1.44], ["Al", 12.92, -1.46, 4.29], ["Al", 12.93, 1.46, 1.45], ["Al", 15.8, -4.3, -7.17], ["Al", 15.8, -12.94, -1.43], ["Al", 15.8, -10.07, -1.42], ["Al", 15.8, -10.07, 1.45], ["Al", 1.42, -12.92, 1.47], ["Al", 15.8, -7.21, -4.31], ["Al", 15.8, -7.21, -1.42], ["Al", 1.42, -10.09, -1.41], ["Al", 1.42, -10.08, 1.45], ["Al", 1.43, -10.07, 4.31], ["Al", 15.78, -4.31, -4.31], ["Al", 15.81, -4.35, -1.42], ["Al", 1.43, -7.21, -1.42], ["Al", 1.41, -7.21, 1.44], ["Al", 4.29, -12.96, -7.18], ["Al", 15.81, -1.43, -4.32], ["Al", 1.42, -4.32, -1.38], ["Al", 1.42, -4.33, 1.43], ["Al", 1.42, -1.42, -1.42], ["Al", 4.29, -7.19, -10.08], ["Ni", 14.33, -2.91, 5.71], ["Ni", 17.23, -14.36, -2.86], ["Ni", 2.86, -14.38, -5.73], ["Ni", 2.86, -14.37, -2.87], ["Ni", 2.83, -11.54, -5.74], ["Ni", 2.85, -11.53, -2.84], ["Ni", 2.86, -11.51, 0.03], ["Ni", 2.86, -11.51, 2.89], ["Ni", 2.84, -8.64, -8.63], ["Ni", 2.85, -8.65, -5.76], ["Ni", 2.85, -8.67, -2.83], ["Ni", 2.86, -8.65, 0.02], ["Ni", 2.85, -8.63, 2.86], ["Ni", 2.87, -5.73, -8.63], ["Ni", 2.87, -5.74, -5.73], ["Ni", 2.85, -5.76, -2.82], ["Ni", 2.86, -5.78, 0.02], ["Ni", 2.86, -5.79, 2.84], ["Ni", 2.86, -2.85, -5.71], ["Ni", 2.87, -2.86, -2.83], ["Ni", 2.87, -2.88, 0.01], ["Ni", 2.86, 0.02, 0.01], ["Ni", 5.73, -14.37, -5.73], ["Ni", 5.74, -14.37, -2.86], ["Ni", 5.73, -11.52, -5.75], ["Ni", 5.73, -11.52, -2.83], ["Ni", 5.73, -11.54, 0.03], ["Ni", 5.74, -11.54, 2.88], ["Ni", 5.74, -8.65, -8.64], ["Ni", 5.72, -8.71, -5.78], ["Ni", 5.72, -8.66, -2.81], ["Ni", 5.73, -8.65, 0.03], ["Ni", 5.75, -8.64, 2.86], ["Ni", 5.76, -8.61, 5.71], ["Ni", 5.74, -5.73, -8.63], ["Ni", 5.73, -5.74, -5.74], ["Ni", 5.73, -5.77, -2.82], ["Ni", 5.74, -5.76, 0.01], ["Ni", 5.77, -5.77, 2.83], ["Ni", 5.75, -2.85, -5.72], ["Ni", 5.74, -2.88, -2.83], ["Ni", 5.75, -2.89, 0.01], ["Ni", 5.77, -2.89, 2.82], ["Ni", 5.74, -0.01, 0.0], ["Ni", 8.63, -14.37, -2.85], ["Ni", 8.65, -11.5, -5.76], ["Ni", 8.65, -11.51, -2.83], ["Ni", 8.65, -11.53, 0.04], ["Ni", 8.65, -11.53, 2.87], ["Ni", 8.65, -8.67, -5.74], ["Ni", 8.65, -8.64, -2.84], ["Ni", 8.66, -8.64, 0.02], ["Ni", 8.65, -8.64, 2.86], ["Ni", 8.65, -8.62, 5.72], ["Ni", 8.63, -5.75, -8.63], ["Ni", 8.64, -5.77, -5.74], ["Ni", 8.64, -5.79, -2.84], ["Ni", 8.64, -5.76, 0.01], ["Ni", 8.64, -5.76, 2.84], ["Ni", 8.64, -2.85, -5.73], ["Ni", 8.64, -2.88, -2.85], ["Ni", 8.64, -2.9, 0.0], ["Ni", 8.65, -2.89, 2.83], ["Ni", 8.66, -0.01, -0.01], ["Ni", 11.53, -14.37, -2.87], ["Ni", 11.53, -11.51, -5.75], ["Ni", 11.53, -11.51, -2.85], ["Ni", 11.53, -11.51, 0.03], ["Ni", 11.52, -11.51, 2.87], ["Ni", 11.54, -8.65, -5.75], ["Ni", 11.54, -8.64, -2.84], ["Ni", 11.52, -8.64, 0.0], ["Ni", 11.52, -8.63, 2.87], ["Ni", 11.51, -8.63, 5.76], ["Ni", 11.53, -5.77, -8.61], ["Ni", 11.53, -5.77, -5.75], ["Ni", 11.53, -5.78, -2.85], ["Ni", 11.52, -5.77, 0.01], ["Ni", 11.5, -5.77, 2.86], ["Ni", 11.5, -5.76, 5.74], ["Ni", 11.52, -2.87, -5.72], ["Ni", 11.51, -2.89, -2.87], ["Ni", 11.51, -2.9, 0.01], ["Ni", 11.5, -2.89, 2.85], ["Ni", 11.51, 0.0, 0.01], ["Ni", 11.51, -0.01, 2.85], ["Ni", 14.39, -14.38, -2.86], ["Ni", 14.38, -11.5, -2.86], ["Ni", 14.37, -11.5, 0.01], ["Ni", 14.37, -11.51, 2.88], ["Ni", 14.37, -8.64, -5.75], ["Ni", 14.38, -8.65, -2.86], ["Ni", 14.37, -8.64, 0.01], ["Ni", 14.36, -8.63, 2.88], ["Ni", 14.36, -8.62, 5.76], ["Ni", 14.38, -5.77, -5.74], ["Ni", 14.37, -5.78, -2.87], ["Ni", 14.37, -5.78, 0.02], ["Ni", 14.37, -5.77, 2.88], ["Ni", 14.36, -5.77, 5.74], ["Ni", 14.37, -2.87, -5.74], ["Ni", 14.36, -2.88, -2.86], ["Ni", 14.36, -2.9, 0.02], ["Ni", 14.36, -2.91, 2.88], ["Ni", 14.35, 0.02, 0.03], ["Ni", 14.34, 0.0, 2.87], ["Ta", 4.3, -7.2, -7.2], ["Ta", 7.19, -10.13, -4.28], ["Ta", 7.2, -10.09, 4.3], ["Ta", 7.16, -7.19, -4.29], ["Ta", 10.09, -4.3, -7.18], ["Ta", 1.42, -4.3, -4.27]]}, "run_times": ["relaxations with the learned potential PET-MAD, and not DFT, 4 runs (212 atoms): 32 s each on 4 vCPUs (AMD EPYC).", "PBEsol test for moments, in VASP, 4 runs (212 atoms): 1,760 to 1,997 s each on 32 vCPUs (AMD EPYC, Intel Xeon).", "PBEsol relaxation, in VASP, 4 runs (212 atoms): 535 to 4,335 s each on 32 vCPUs (AMD EPYC, Intel Xeon).", "r²SCAN single point with optical matrix elements, in VASP, 6 runs (212 atoms): 2,941 to 10,249 s each on 32 vCPUs (AMD EPYC, Intel Xeon).", "PBEsol single point with optical matrix elements, in VASP, 6 runs (212 atoms): 1,692 to 7,567 s each on 32 vCPUs (AMD EPYC).", "LDA single point with optical matrix elements, in VASP, 6 runs (212 atoms): 1,559 to 6,347 s each on 32 vCPUs (AMD EPYC, Intel Xeon)."]}